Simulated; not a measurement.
{"formula": "TiTaGe2Sb2", "space_group": "P4mm", "property": "plasma frequency and Fermi velocity", "method": {"name": "r²SCAN", "program": "The DFT code and BoltzTraP2 26.3.1", "known_error": "In our tests on 28 metals, its plasma frequencies missed the measured ones by 13% in the median and were mostly too high, most of all in the magnets Fe and FeSn, at 1.7 and 2.6 times the measured."}, "notes": ["BoltzTraP2 interpolated the bands from 180 irreducible k-points. The sums over the Fermi surface are at 300 K, without spin–orbit coupling. The plasma frequency is Drude's, unscreened. All electrons are taken to have one mean free path λ, which isn't calculated. Correlations that make electrons heavier are left out."], "values": {"plasma_frequency_eV": 2.95, "rms_fermi_velocity_1e5_m_per_s": 4.32, "resistivity_times_mean_free_path_1e-16_ohm_m2": 27.2, "lowest_plasma_frequency_eV": 1.45, "highest_plasma_frequency_eV": 3.47, "resistivity_times_mean_free_path_along_best_axis_1e-16_ohm_m2": 20.3, "resistivity_times_mean_free_path_along_worst_axis_1e-16_ohm_m2": 84.6}, "structure": {"cell": {"a": 3.712, "c": 8.223}, "sites": [["Ti", "1a", 0, 0, 0], ["Ta", "1b", 0.5, 0.5, 0.4923], ["Ge", "2c", 0.5, 0, 0.2449], ["Sb", "1a", 0, 0, 0.6365], ["Sb", "1b", 0.5, 0.5, 0.865]], "relaxed_in": "r²SCAN", "starting_structure": "a calculated one from the Open Quantum Materials Database"}, "ground_state": {"method": "r²SCAN", "program": "dft", "energy_above_hull_meV_per_atom": 4, "magnetic_order": "none"}, "notes_on_the_results": {"notes": ["The plasma frequency is 3.47 eV in the ab plane and 1.45 along c, with a root mean square of 2.95. On their own k-mesh, these sums have 0.34 states per eV and atom at the Fermi level.", "The resistivity times λ is 20.3 × 10⁻¹⁶ Ω m² in the ab plane and 84.6 along c, with a harmonic mean of 27.2."]}, "run_times": {"this_property": ["r²SCAN single point with band energies, 2 runs (6 atoms, 384 k-points): 18 s (bands at 75 k-points) and 20 s (bands at 180 k-points) on 4 vCPUs (AMD EPYC).", "r²SCAN single point with band energies (6 atoms, 384 k-points, bands at 320 k-points): 16 s on 16 vCPUs (AMD EPYC).", "BoltzTraP2, band interpolation and Boltzmann transport, 2 runs (6 atoms, 4 bands): 2 s (75 irreducible k-points) and 2 s (180 irreducible k-points) on 4 vCPUs (AMD EPYC).", "Together these used 7.1 vCPU-minutes."]}}